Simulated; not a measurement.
{"formula": "BiRhCl6", "space_group": "C2", "property": "effective masses", "method": {"name": "r²SCAN+rVV10 without spin–orbit coupling or phonons, as the bare bands' conductivity masses, averaged over each edge's carriers at 300 K", "program": "The DFT code and BoltzTraP2 26.3.1"}, "notes": ["The layers lie in the ab plane.", "A carrier's mass is the harmonic mean over directions.", "The distance to the next band is the least at one k-point, among the states within 0.1 eV of the edge.", "Spin–orbit coupling on its heavy atoms can change the masses markedly.", "Coordinates of k are in the reciprocal axes of the conventional cell.", "The remaining notes are on the crystal's structure and ground state.", "In our tests on compounds of Rh, Ir, Pd, Pt or Au with oxygen or a halogen, the gap in r²SCAN+rVV10 was typically 30 to 50% narrower than HSE06's, which may itself be too wide."], "caution": "Some of these results are doubtful; see the notes after them.", "structure": {"cell": {"a": 6.492, "b": 11.28, "c": 6.155, "beta": 110.61}, "sites": [["Bi", "2a", 0, 0, 0], ["Rh", "2a", 0, 0.332, 0], ["Cl", "4c", 0.2179, 0.3288, 0.7652], ["Cl", "4c", 0.2229, 0.4792, 0.2448], ["Cl", "4c", 0.2283, 0.1882, 0.2482]], "relaxed_in": "r²SCAN+rVV10", "starting_structure": "a calculated one from the Open Quantum Materials Database"}, "values": {"electron_mass_mₑ": 1.9, "electron_masses_by_direction_mₑ": {"at 8° from [101]": 0.97, "along b": 2.8, "at 5° from [10−1]": 6.0}, "electron_mass_within_layers_mₑ": 2.8, "electron_density_of_states_mass_mₑ": 2.3, "effective_density_of_conduction_states_at_300_K_per_cm3": 8.8e+19, "conduction_bottom_at": "zone-boundary point k = (0, 1, 0.5)", "distance_to_the_next_conduction_band_eV": 0.21, "hole_mass_mₑ": 3.1, "hole_masses_by_direction_mₑ": {"at 5° from [101]": 2.2, "along [10−1]": 3.1, "along b": 5.4}, "hole_mass_within_layers_mₑ": 3.7, "hole_density_of_states_mass_mₑ": 3.5, "effective_density_of_valence_states_at_300_K_per_cm3": 1.7e+20, "valence_top_at": "zone-boundary point k = (0, 0, 0.5)", "distance_to_the_next_valence_band_eV": 0.42}, "ground_state": {"method": "r²SCAN+rVV10", "program": "dft", "energy_above_hull_meV_per_atom": 40, "magnetic_order": "none"}, "notes_on_the_results": {"on_the_method": {"known_error": "We have no test on bands as narrow as its holes', whose masses depend strongly on the functional, and whose real carriers often hop as small polarons."}}, "run_times": {"this_property": ["r²SCAN+rVV10 single point with band energies, 5 runs (8 atoms, 40 k-points): from 8 s (bands at 84 k-points) to 25 s (bands at 320 k-points) on 16 vCPUs (Intel Xeon), summing to 71 s.", "BoltzTraP2, band interpolation and Boltzmann transport (8 atoms, 4 bands, 529 irreducible k-points): 4 s on 4 vCPUs (AMD EPYC).", "Together these used 19 vCPU-minutes."]}}